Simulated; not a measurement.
{"formula": "MgZn7Se8", "space_group": "F-43m", "property": "a calculation that gave no result", "of": {"calculation": "a search for hops in a learned potential", "settings": {"ion": "Se", "by": "interstitial"}}, "method": {"name": "a search for hops in a learned potential, for the crystal as relaxed in r²SCAN", "program": "UPET 0.3.1, and the DFT code"}, "notes": ["The remaining notes are on the crystal's structure and ground state.", "The gap in r²SCAN is typically 20 to 30% too narrow, by our tests."], "structure": {"cell": {"a": 11.402}, "sites": [["Mg", "4a", 0, 0, 0], ["Zn", "4b", 0.5, 0.5, 0.5], ["Zn", "24g", 0, 0.25, 0.25], ["Se", "16e", 0.128, 0.128, 0.128], ["Se", "16e", 0.6251, 0.6251, 0.6251]], "relaxed_in": "r²SCAN", "starting_structure": "an ordered model of a disordered alloy, made by putting other elements into a structure from the Materials Project or the Crystallography Open Database and relaxing it with the learned potential PET-OMat"}, "ground_state": {"method": "r²SCAN", "program": "dft", "energy_above_hull_meV_per_atom": 9, "magnetic_order": "none"}, "notes_on_the_results": {"notes": ["No barrier is given for interstitial Se, since the learned potential PET-MAD lets the extra Se bond to another, as a neutral atom would and an ion wouldn't, so it may have missed the ion's own hops. So DFT had no sound path to calculate. The search ran in the learned potential PET-MAD, in a supercell of 64 atoms that repeats every 11.4 Å, with the crystal's lattice held. The interstitial and its saddles were then relaxed again in a cell of 256 atoms (19.8 Å), whose energies are given. The potential has no notion of charge. The interstitial can rest in several forms. Form A is a pair of Se atoms 2.39 Å apart that share one Se1 site. Form B, which is 0.16 eV higher, is a pair of Se atoms 2.37 Å apart that share one Se2 site. Form C, which is 0.19 eV higher, is a pair of Se atoms 2.35 Å apart that share one Se2 site. Form D, which is 0.17 eV higher, is a pair of Se atoms 2.30 Å apart that share one Se2 site. Energies are counted from the interstitial's lowest form. The interstitial's lowest hops are one from form A to form B, in which 3 atoms move together, by 1.65, 1.25 and 1.22 Å, with its saddle at 0.27 eV; one from form B to form C, in which 2 atoms move together, by 1.76 and 0.79 Å, at 0.29 eV; one from form C to form C, in which 3 atoms move together, by 1.78, 1.21 and 1.21 Å, at 0.31 eV; one from form C to form C, in which 3 atoms move together, by 1.87, 1.26 and 1.26 Å, at 0.35 eV; one from form A to form A, of 1.74 Å along ⟨110⟩, at 0.36 eV. Of 40 candidate hops, 9 were followed to a saddle, and 4 of those proved to be several hops in a row. As the potential relaxes them, without DFT, the hops that it followed to a saddle cross the crystal along ⟨110⟩ at 0.27 eV. That figure doesn't count as a value. Every barrier, place, length and energy here, but the perfect crystal's, comes from structures that the learned potential relaxed and DFT didn't. In the supercell the potential has 0.30 eV for the saddle that limits its own easiest path, and on the same structures, with no atom moved, a second potential, PET-OMat, has 0.18 eV."]}, "run_times": {"this_calculation": ["The learned potential PET-MAD, relaxations and nudged elastic bands for an interstitial's hops (65 atoms, at least 9 paths, minima and saddles relaxed again with 257 atoms): 8.4 min on 16 vCPUs (AMD EPYC)."]}}